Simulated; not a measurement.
{"formula": "Cs4NaCuO2Se", "space_group": "P4/mmm", "property": "relaxed structure and formation energy", "method": {"name": "r²SCAN+rVV10", "program": "dft"}, "notes": ["A learned potential took the relaxation's first steps, and DFT finished it. No distortion of lower symmetry was looked for, except any that an order of spins or orbitals brings, so the crystal may be unstable against one.", "The hull is built from a list of measured and predicted phases of these elements, in the same method. Most of those were relaxed by a learned potential and then loosely by DFT, which in a few left the potential's cell as it was.", "In our tests the cohesive energies of 22 transition metals missed by 0.4 eV per atom on average, and a compound carries its elements' errors in proportion.", "Our list of phases has no other structure of this formula, so none was compared.", "r²SCAN binds monovalent Cu in oxides too weakly against divalent Cu and the metal, by about 0.1 eV for each Cu atom in our test against measurement. So it makes Cu₂O unstable against CuO and Cu, though the real one is stable.", "r²SCAN+rVV10 puts Cu's and Ag's filled d levels too high, so such a compound's gap is typically 0.6 to 1.1 eV too narrow, and can close."], "values": {"formation_energy_eV_per_atom": -1.191, "energy_above_hull_meV_per_atom": 66, "cohesive_energy_eV_per_atom": 3.06, "band_gap_eV": 1.11, "gap_is_direct": true, "least_direct_gap_eV": 1.11, "density_g_per_cm3": 4.19, "volume_Å3_per_atom": 32.09, "magnetic_order": "none", "dimensions_of_bonding": 3, "is_polar": false, "nearest_neighbours_Å": {"Cu–O": 1.79, "Na–O": 2.19, "Cs–O": 3.01, "Cs–Se": 3.63}, "neighbours": {"Cs": "2 O at 3.01 Å (174° apart), 2 Cu at 3.59 Å, 2 Na at 3.63 Å and 2 Se at 3.63 Å", "Na": "2 O at 2.19 Å (180° apart)", "Cu": "2 O at 1.79 Å (180° apart)", "O": "1 Cu at 1.79 Å, 1 Na at 2.19 Å and 4 Cs at 3.01 Å [OCuNaCs₄ octahedron, angles 87 to 93°]", "Se": "8 Cs at 3.63 Å [SeCs₈ cube]"}, "shortest_distances_of_other_pairs_Å": {"Cs–Cs": 3.9, "Na–Cu": 3.98}, "lowest_mixture_of_other_formulas": [{"formula": "CsNa2CuO2", "space_group": "I4/mmm", "share_of_atoms": 0.333, "formation_energy_eV_per_atom": -1.246, "structure_is_from": "Alexandria"}, {"formula": "Cs2Se", "space_group": "Pnma", "share_of_atoms": 0.333, "formation_energy_eV_per_atom": -1.319, "structure_is_from": "the Materials Project"}, {"formula": "Cs3CuO2", "space_group": "P2_1/c", "share_of_atoms": 0.333, "formation_energy_eV_per_atom": -1.205, "structure_is_by_analogy": true}], "energy_above_that_mixture_meV_per_atom": 66}, "structure": {"cell": {"a": 6.021, "c": 7.966}, "sites": [["Cs", "4i", 0, 0.5, 0.2553], ["Na", "1a", 0, 0, 0], ["Cu", "1b", 0, 0, 0.5], ["O", "2g", 0, 0, 0.2752], ["Se", "1c", 0.5, 0.5, 0]], "relaxed_in": "r²SCAN+rVV10", "before_relaxation": {"source": "a calculated one from the Open Quantum Materials Database", "space_group": "P4/mmm", "cell": {"a": 6.034, "c": 8.073}, "sites": [["Cs", "4i", 0, 0.5, 0.2561], ["Na", "1a", 0, 0, 0], ["Cu", "1b", 0, 0, 0.5], ["O", "2g", 0, 0, 0.2759], ["Se", "1c", 0.5, 0.5, 0]]}}, "notes_on_the_results": {"notes": ["The formation energy is relative to bcc Cs, bcc Na, fcc Cu, O₂ molecules and trigonal Se.", "No moments survive from a start with parallel spins.", "The band gap is direct, at Γ."], "on_the_method": {"known_error": "On compounds with a large volume per atom in our tests, it missed measured formation enthalpies by 0.06 eV per atom and volumes by 1.7% on average. Its competing phases and elements may have used any of our builds. Put on one zero, their energies agreed within 0.13 meV per atom in nine of ten, but about one magnetic run in fifty ended in another state."}}, "run_times": {"relaxation_and_ground_state": ["The learned potential PET-MAD, first guess at the structure, which DFT may not use (9 atoms): 9 s on 4 vCPUs (Intel Xeon).", "r²SCAN+rVV10 single point, 2 runs (9 atoms): 14 s (36 k-points, spin-polarised) and 18 s (150 k-points) on 4 vCPUs (Intel Xeon).", "r²SCAN+rVV10 relaxation (9 atoms, 36 k-points, 4 steps): 19 s on 4 vCPUs (Intel Xeon).", "r²SCAN+rVV10 single point with band energies, 5 runs (9 atoms, 36 k-points): from 8 s (bands at 10 k-points) to 16 s (bands at 42 k-points) on 4 vCPUs (Intel Xeon), summing to 57 s.", "Together these used 7.8 vCPU-minutes."]}}